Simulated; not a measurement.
{"formula": "Nb3SBr7", "space_group": "P3m1", "property": "effective masses", "method": {"name": "r²SCAN+rVV10 without spin–orbit coupling or phonons, as the bare bands' conductivity masses, averaged over each edge's carriers at 300 K", "program": "The DFT code and BoltzTraP2 26.3.1"}, "notes": ["A carrier's mass is the harmonic mean over directions.", "The distance to the next band is the least at one k-point, among the states within 0.1 eV of the edge."], "caution": "Some of these results are doubtful; see the notes after them.", "structure": {"cell": {"a": 7.114, "c": 6.32}, "sites": [["Nb", "3d", 0.1347, 0.8653, 0], ["S", "1a", 0, 0, 0.2729], ["Br", "1b", "1/3", "2/3", 0.7775], ["Br", "3d", 0.5017, 0.4983, 0.2283], ["Br", "3d", 0.8308, 0.1692, 0.7324]], "relaxed_in": "r²SCAN+rVV10", "starting_structure": "a calculated one from the Materials Project"}, "values": {"electron_mass_mₑ": 3.2, "electron_masses_by_direction_mₑ": {"in the ab plane": 8.4, "along c": 1.4}, "electron_density_of_states_mass_mₑ": 7.2, "effective_density_of_conduction_states_at_300_K_per_cm3": 4.9e+20, "conduction_bottom_at": "M", "distance_to_the_next_conduction_band_eV": 0.67, "hole_mass_mₑ": 6.8, "hole_masses_by_direction_mₑ": {"in the ab plane": 6.4, "along c": 7.8}, "hole_density_of_states_mass_mₑ": 11, "effective_density_of_valence_states_at_300_K_per_cm3": 9.5e+20, "valence_top_at": "M", "distance_to_the_next_valence_band_eV": 0.0}, "ground_state": {"method": "r²SCAN+rVV10", "program": "dft", "energy_above_hull_meV_per_atom": 0, "magnetic_order": "none"}, "notes_on_the_results": {"notes": ["The gap of these bands, 0.95 eV, is well under HSE06's with spin–orbit coupling, 1.60, so their edges may be other states than the real ones, or have other shapes.", "The remaining notes are on the crystal's structure and ground state.", "At its size, the gap in r²SCAN+rVV10 is typically 20 to 40% too narrow, by our tests, and can be under half the real one."], "on_the_method": {"known_error": "We have no test on bands as narrow as its electrons' and holes', whose masses depend strongly on the functional, and whose real carriers often hop as small polarons."}}, "run_times": {"this_property": ["r²SCAN+rVV10 single point with band energies (11 atoms, 5×5×5 k-mesh, bands at 27 k-points): 16 s on 4 vCPUs (AMD EPYC).", "r²SCAN+rVV10 single point with band energies, 4 runs (11 atoms, 5×5×5 k-mesh): from 10 s (bands at 159 k-points) to 22 s (bands at 320 k-points) on 16 vCPUs (AMD EPYC), summing to 63 s.", "BoltzTraP2, band interpolation and Boltzmann transport (11 atoms, 4 bands, 330 irreducible k-points): 5 s on 4 vCPUs (AMD EPYC).", "Together these used 18 vCPU-minutes."]}}